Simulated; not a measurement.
{"formula": "C5H9Cl2O3V", "space_group": "C2/c", "property": "orbital make-up of the electronic states", "method": {"name": "r²SCAN+rVV10, with Löwdin's projections of the states", "program": "our DFT code", "known_error": "In our tests on 61 crystals, our DFT code and VASP agreed within 0.05 eV on a centre and 1 point on a share nine times in ten, but another choice of orbitals often changes a share by 10 to 60% of itself, and typically moves a centre by 0.1 eV, or by 0.3 for an early metal's d and 0.7 for a metal's p."}, "notes": ["Our DFT code projects the states on free atoms' orbitals, made orthogonal by Löwdin's method, and our own script averages over energy, so counts and shares are approximate.", "A shell's centre is the mean energy of the middle 80% of its filled states, over all its element's atoms, and its marks are the means around their 10% and 90% points. Its count includes its share of the bonds, so a formally empty shell has one too.", "What a shell has below the lowest energy that is counted, as in the 2s bands of N, O and F, is left out, so its count can be short.", "Energies are from the valence-band top, and states are counted down to −12 eV. A shell may have gaps between its marks, so its centre is a mean and needn't be a level. Weight in a distant band can pull a mark far out, and the centre too.", "The shares of the highest filled and the lowest empty state are means over any states that are degenerate with them. Those within 0.3 eV can differ, since a flatter band nearby can outweigh that state.", "The rest of the states lies in shells that aren't named, such as most elements' outer s, or in no orbital, as between the atoms. Most metals' empty p shells aren't projected on, so their neighbours' counts and shares take in part of that weight.", "The remaining notes are on the crystal's structure and ground state.", "In a crystal of molecules, the gap in r²SCAN+rVV10 was typically 35 to 45% narrower than by G₀W₀ in our tests."], "values": {"filled_shells": {"V 3d": {"electrons_per_atom": 3.1, "centre_eV": -3.16, "lower_mark_eV": -5.0, "upper_mark_eV": -1.6}, "H 1s": {"electrons_per_atom": 0.7, "centre_eV": -4.45, "lower_mark_eV": -9.3, "upper_mark_eV": -1.1}, "C 2p": {"electrons_per_atom": 2.9, "centre_eV": -4.13, "lower_mark_eV": -7.9, "upper_mark_eV": -1.4}, "O 2p": {"electrons_per_atom": 4.5, "centre_eV": -3.17, "lower_mark_eV": -6.8, "upper_mark_eV": -0.5}, "Cl 3p": {"electrons_per_atom": 5.4, "centre_eV": -1.87, "lower_mark_eV": -3.6, "upper_mark_eV": -0.7}}, "shares_within_0.3_eV_of_the_valence_band_top_percent": {"O 2p": 57, "C 2p": 19, "H 1s": 13, "Cl 3p": 8, "V 3d": 2, "the rest": 2}, "shares_within_0.3_eV_of_the_conduction_band_bottom_percent": {"V 3d": 72, "O 2p": 15, "Cl 3p": 9, "H 1s": 1, "C 2p": 1, "the rest": 2}, "shares_of_the_highest_filled_state_percent": {"O 2p": 55, "C 2p": 19, "Cl 3p": 12, "H 1s": 11, "V 3d": 2, "the rest": 2}, "shares_of_the_lowest_empty_state_percent": {"V 3d": 73, "O 2p": 15, "Cl 3p": 8, "H 1s": 1, "C 2p": 1, "the rest": 2}}, "structure": {"cell": {"a": 19.335, "b": 7.386, "c": 12.89, "beta": 116.78}, "sites": [["V", "8f", 0.1089, 0.0039, 0.0817], ["H", "8f", 0.0196, 0.4923, 0.1127], ["H", "8f", 0.071, 0.1459, 0.3057], ["H", "8f", 0.0891, 0.4508, 0.0602], ["H", "8f", 0.0808, 0.4611, 0.3519], ["H", "8f", 0.131, 0.3347, 0.7525], ["H", "8f", 0.1959, 0.5008, 0.7503], ["H", "8f", 0.1807, 0.4133, 0.4227], ["H", "8f", 0.2042, 0.0439, 0.4013], ["H", "8f", 0.2316, 0.1954, 0.3176], ["C", "8f", 0.0772, 0.4388, 0.1348], ["C", "8f", 0.1122, 0.2218, 0.2865], ["C", "8f", 0.1387, 0.4793, 0.7454], ["C", "8f", 0.1294, 0.4108, 0.3387], ["C", "8f", 0.1847, 0.1101, 0.3168], ["O", "8f", 0.0773, 0.2471, 0.1609], ["O", "8f", 0.1248, 0.1797, 0.534], ["O", "8f", 0.1694, 0.0256, 0.7318], ["Cl", "8f", 0.0037, 0.117, 0.9024], ["Cl", "8f", 0.1843, 0.1955, 0.0455]], "relaxed_in": "r²SCAN+rVV10", "starting_structure": "a measured one from the Crystallography Open Database"}, "ground_state": {"method": "r²SCAN+rVV10", "program": "our DFT code", "energy_above_hull_meV_per_atom": 169, "magnetic_order": "none"}, "notes_on_the_results": {"notes": ["The remaining notes are on the crystal's structure and ground state.", "Its volume ends 5% smaller than in the measured structure from which it began. The calculation leaves out thermal and zero-point expansion."]}, "run_times": {"this_property": ["Our DFT code, r²SCAN+rVV10 single point with density of states (80 atoms, 4×4×4 k-mesh, 9×9×9 k-mesh for the density of states): 9.8 min on 16 vCPUs (Intel Xeon)."]}}